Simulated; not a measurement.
{"formula": "Cr12P7", "space_group": "P-6", "property": "plasma frequency and Fermi velocity", "method": {"name": "r²SCAN", "program": "The DFT code and BoltzTraP2 26.3.1", "known_error": "In our tests on 28 metals, its plasma frequencies missed the measured ones by 13% in the median and were mostly too high, most of all in the magnets Fe and FeSn, at 1.7 and 2.6 times the measured."}, "notes": ["BoltzTraP2 interpolated the bands from 602 irreducible k-points. The sums over the Fermi surface are at 300 K, without spin–orbit coupling, averaged over magnetic domains. The plasma frequency is Drude's, unscreened. All electrons are taken to have one mean free path λ, which isn't calculated. Correlations that make electrons heavier are left out.", "These are the figures of the magnetic order that is given, and can change much with that order.", "The remaining notes are on the crystal's structure and ground state.", "r²SCAN puts the magnetic metals Cr, Fe and Co too low in energy beside many of their compounds, so one that has been made can seem unstable, most of all where that element is among its competing phases.", "A non-collinear magnetic order, of which none was calculated, may be lower.", "r²SCAN can give a metal moments that are too large, or that the real one lacks, and can choose the wrong order.", "r²SCAN's large moments on Cr made several metals' volumes over 5% too large in our tests."], "caution": "The crystal's structure or ground state is in some doubt; see the notes after the results.", "structure": {"cell": {"a": 8.963, "c": 3.476}, "sites": [["Cr", "3j", 0.017, 0.2695, 0], ["Cr", "3j", 0.1382, 0.628, 0], ["Cr", "3k", 0.2081, 0.1983, 0.5], ["Cr", "3k", 0.5196, 0.1419, 0.5], ["P", "1a", 0, 0, 0], ["P", "3j", 0.4381, 0.2821, 0], ["P", "3k", 0.1629, 0.4531, 0.5]], "relaxed_in": "r²SCAN", "starting_structure": "a calculated one from the Materials Project"}, "values": {"plasma_frequency_eV": 1.4, "rms_fermi_velocity_1e5_m_per_s": 1.45, "resistivity_times_mean_free_path_1e-16_ohm_m2": 40.3, "lowest_plasma_frequency_eV": 1.22, "highest_plasma_frequency_eV": 1.69, "resistivity_times_mean_free_path_along_best_axis_1e-16_ohm_m2": 30.1, "resistivity_times_mean_free_path_along_worst_axis_1e-16_ohm_m2": 48.4, "spin_polarisation_of_current_percent": 7}, "ground_state": {"method": "r²SCAN", "program": "dft", "energy_above_hull_meV_per_atom": 31, "magnetic_order": "ferrimagnetic", "kind_of_order_is_decided_in_this_method": false}, "notes_on_the_results": {"notes": ["The plasma frequency is 1.22 eV in the ab plane and 1.69 along c, with a root mean square of 1.40.", "The resistivity times λ is 48.4 × 10⁻¹⁶ Ω m² in the ab plane and 30.1 along c, with a harmonic mean of 40.3.", "The mean plasma frequency is 1.02 eV for the majority spin and 0.95 eV for the minority spin, which add in squares. In these sums the two spins have 0.20 and 0.25 states per eV and atom, with root-mean-square velocities of 1.61 and 1.32 × 10⁵ m/s. With one relaxation time, the current's spin polarisation is 7%, in favour of the majority spin.", "The remaining notes are on the crystal's structure and ground state.", "The magnetic order is undecided, since the lowest states are too close to rank with confidence.", "In its magnetic order, a distortion strains the crystal by up to 0.2% and shifts atoms by up to 0.08 Å, which is averaged out in the structure that is given."]}, "run_times": {"this_property": ["r²SCAN single point with band energies, 6 runs (19 atoms, 384 k-points, spin-polarised): from 98 s (bands at 88 k-points) to 3.0 min (bands at 320 k-points) on 16 vCPUs (AMD EPYC), summing to 13 min.", "BoltzTraP2, band interpolation and Boltzmann transport, 3 runs (19 atoms, 17 bands): from 6 s (88 irreducible k-points) to 8 s (602 irreducible k-points) on 4 vCPUs (AMD EPYC), summing to 20 s.", "Together these used 3.5 vCPU-hours."]}}